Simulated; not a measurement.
{"material": "amorphous As₂₁Ge₁₈Se₆₁", "family": "selector and phase-change alloys", "design": {"base": "Se", "second": "As", "second_percent": 21, "third": "Ge", "third_percent": 18, "fourth": null, "fourth_percent": 0}, "nominal_atomic_percent": {"As": 21.0, "Ge": 18.0, "Se": 61.0}, "method": "A learned potential (a NEP) cooled 6 melts of about 100 atoms (starting temperature 1200 K) at 0.7 K/ps, under 0.3 GPa, and another, PET-MAD, annealed them. r²SCAN+rVV10 then relaxed each glass's atoms and volume at 0 K. The melts were cooled under a load, which was chosen to bring six trial glasses near their measured densities. So fast a quench leaves more disorder than a real glass has, and the composition may really crystallise or unmix. VASP then calculated the cells in r²SCAN+rVV10 at one k-point, without spin. A cell counts as relaxed if no force is over 0.15 eV/Å. A learned potential proposes how the ions follow a strain or a field, and directions in which it slides are pinned. That can leave one cell's modulus a fifth too high. The moduli are Voigt's averages, an upper bound. Neighbours are counted within 0.4 Å of the sum of their covalent radii but not across four-membered rings, and their means are over the atoms. The mean bond length averages each kind of bond's median. The formation energy is from the elements' crystals and molecules, whose runs had their own cutoff and k-meshes, with no correction. The electrons' responses are plain r²SCAN's. The spectrum is of independent electrons on a finer mesh, with the empty bands raised by HSE06's shift. Tauc's line is fitted where α is 100,000 to 400,000 per cm. The index is at 1550 nm, from that spectrum alone. The index leaves out the defects' absorption, below the Tauc gap or under 0.25 eV in r²SCAN. A nearly gapless cell's index can be a fifth from the others'.", "check_against_measurements": {"summary": "Against measurements on chalcogenide films and glasses, this method's mean error, and its root-mean-square error in a change, were: density 3% low and 4% (32 cases, and 1 with no value); Young's modulus 14% low and 20% (32 cases); index 7% high and 11% (18 cases); dielectric constant κ 4% high and 24% (8 cases, and 2 with no value); Tauc gap 22% low and 29% (27 cases). Over amorphous materials of all sorts, they were 1% high and 2% for 50 bond lengths, and 1% high and 13% for 53 coordination numbers. Between like materials the Tauc gap did no better than predicting no change. There were too few cases to judge dielectric constant κ. No formation energy or thermal conductivity was compared.", "properties": {"density": {"bar": "met", "least_change_taken_as_resolved": "10%"}, "Young's modulus": {"bar": "missed, with an error in a change of 20%, against a bar of 13% and 44% for predicting no change", "least_change_taken_as_resolved": "22%"}, "refractive index": {"bar": "missed, with an error in a change of 11%, against a bar of 3.5% and 22% for predicting no change", "least_change_taken_as_resolved": "13%"}, "mean bond length": {"bar": "missed, with an error in a change of 2.7% among films, against a bar of 2% and 22% for predicting no change", "least_change_taken_as_resolved": "4%"}, "mean coordination number": {"bar": "missed, with an error in a change of 13% (15% among films), against a bar of 10% and 69% for predicting no change", "least_change_taken_as_resolved": "17%"}}, "failed": {"Tauc gap, between like materials": "an error in a change of 29%, against a bar of 9% and 24% for predicting no change"}}, "remarks": ["Tauc's line is fitted to the cells' mean r²SCAN spectrum of independent electrons, raised by that much, where α is 100,000 to 400,000 cm⁻¹."], "density_g_per_cm3": {"mean": 4.28, "standard_error": 0.021, "cells": 6}, "youngs_modulus_gpa": {"mean": 15.511, "standard_error": 0.348, "cells": 6}, "refractive_index": {"mean": 2.631, "standard_error": 0.015, "cells": 4}, "static_dielectric_constant": {"mean": 9.368, "standard_error": 0.201, "cells": 3}, "tauc_gap_ev": {"mean": 1.683, "standard_error": 0.087, "cells": 4}, "mean_coordination": {"mean": 2.563, "standard_error": 0.007, "cells": 6}, "mean_bond_length_angstrom": {"mean": 2.404, "standard_error": 0.001, "cells": 6}, "formation_energy_ev_per_atom": {"mean": -0.126, "standard_error": 0.004, "cells": 6}, "reuss_lower_bound_on_youngs_modulus_gpa": 13.272, "neighbours": {"As": {"As": {"number": 0.46, "median_distance_angstrom": 2.518}, "Ge": {"number": 0.071, "median_distance_angstrom": 2.47}, "Se": {"number": 2.46, "median_distance_angstrom": 2.424}}, "Ge": {"As": {"number": 0.083, "median_distance_angstrom": 2.47}, "Se": {"number": 3.833, "median_distance_angstrom": 2.381}}, "Se": {"As": {"number": 0.847, "median_distance_angstrom": 2.424}, "Ge": {"number": 1.131, "median_distance_angstrom": 2.381}, "Se": {"number": 0.038, "median_distance_angstrom": 2.352}}}, "spectrum": {"note": "Near and below the gap it includes the defect states that so fast a quench leaves.", "photon_energy_ev": [0.7, 1.2, 1.7, 2.2, 2.7, 3.2, 3.7, 4.2, 4.7], "epsilon_2": [0.0, 0.104, 0.45, 1.672, 3.637, 5.935, 6.902, 7.525, 8.097]}, "notes_on_the_results": {"remarks": ["Cell 2 gave no response to a field. The electrons didn't reach self-consistency.", "HSE06's highest filled and lowest empty levels at Γ, which may be a defect's, lie 0.98, 1.02, 2.05, 1.81 eV apart in the cells. It puts the six levels on each side of the gap 0.53 eV further apart, on average, than r²SCAN does.", "The cells' own indices are 2.661, 2.643, 2.588, 2.632, and those cells' mean density is 4.269 g/cm³."]}, "run_times": ["melt and quench on a learned NEP in LAMMPS, and an anneal on PET-MAD-S 1.6, 6 runs (98 to 102 atoms): 842 to 972 s each on 4 vCPUs (AMD EPYC).", "r²SCAN+rVV10 relaxation in VASP, 6 runs (98 to 102 atoms): 430 to 1,217 s each on 16 vCPUs (AMD EPYC, Intel Xeon).", "r²SCAN response to a field in VASP, 3 runs (98 to 102 atoms): 1,191 to 1,860 s each on 16 vCPUs (AMD EPYC, Intel Xeon).", "r²SCAN+rVV10 force constants in VASP, 3 runs (98 to 102 atoms): 488 to 671 s each on 16 vCPUs (AMD EPYC, Intel Xeon).", "r²SCAN+rVV10 elastic constants in VASP, 6 runs (98 to 102 atoms): 798 to 1,008 s each on 16 vCPUs (AMD EPYC, Intel Xeon).", "HSE06 levels in VASP, 4 runs (98 to 102 atoms): 183 to 239 s each on 16 vCPUs (AMD EPYC, Intel Xeon).", "r²SCAN optical spectrum in VASP, 4 runs (98 to 102 atoms): 387 to 822 s each on 16 vCPUs (AMD EPYC, Intel Xeon).", "r²SCAN response to a field in VASP, with no result: 7,612 s on 16 vCPUs (AMD EPYC)."]}